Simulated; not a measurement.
{"formula": "Hf3Zr3GeSb2", "space_group": "P-62m", "property": "relaxed structure and formation energy", "method": {"name": "r²SCAN", "program": "dft", "known_error": "On compounds other than oxides and halides in our tests, it missed measured formation enthalpies by 0.06 eV per atom and volumes by 1.6% on average. Its competing phases and elements may have used any of our builds. Put on one zero, their energies agreed within 0.13 meV per atom in nine of ten, but about one magnetic run in fifty ended in another state."}, "notes": ["A learned potential took the relaxation's first steps, and DFT finished it. No distortion of lower symmetry was looked for, except any that an order of spins or orbitals brings, so the crystal may be unstable against one.", "The values with spin–orbit coupling rest on a further run, with no atom moved. All the others leave it out.", "The hull is built from a list of measured and predicted phases of these elements, in the same method. Most of those were relaxed by a learned potential and then loosely by DFT, which in a few left the potential's cell as it was.", "In our tests the cohesive energies of 22 transition metals missed by 0.4 eV per atom on average, and a compound carries its elements' errors in proportion.", "The states at the Fermi level are averaged over about 0.1 eV.", "Our list of phases has no other structure of this formula, so none was compared."], "structure": {"cell": {"a": 7.516, "c": 3.935}, "sites": [["Hf", "3f", 0.243, 0, 0], ["Zr", "3g", 0.6004, 0, 0.5], ["Ge", "1b", 0, 0, 0.5], ["Sb", "2c", "1/3", "2/3", 0]], "relaxed_in": "r²SCAN", "before_relaxation": {"source": "a calculated one from the Open Quantum Materials Database", "space_group": "P-62m", "cell": {"a": 7.548, "c": 3.933}, "sites": [["Hf", "3f", 0.2436, 0, 0], ["Zr", "3g", 0.6002, 0, 0.5], ["Ge", "1b", 0, 0, 0.5], ["Sb", "2c", "1/3", "2/3", 0]]}}, "values": {"formation_energy_eV_per_atom": -0.749, "energy_above_hull_meV_per_atom": 0, "cohesive_energy_eV_per_atom": 5.76, "band_gap_eV": 0.0, "states_at_fermi_level_per_eV_per_atom": 0.27, "unenhanced_sommerfeld_coefficient_mJ_per_K2_per_mol_of_atoms": 0.63, "density_g_per_cm3": 9.71, "volume_Å3_per_atom": 21.39, "magnetic_order": "none", "formation_energy_with_spin_orbit_eV_per_atom": -0.75, "band_gap_with_spin_orbit_eV": 0.0, "states_at_fermi_level_with_spin_orbit_per_eV_per_atom": 0.29, "dimensions_of_bonding": 3, "is_polar": false, "nearest_neighbours_Å": {"Hf–Ge": 2.68, "Hf–Sb": 2.9, "Zr–Ge": 3.0}, "neighbours": {"Hf": "2 Ge at 2.68 Å, 2 Sb at 2.90 Å, 2 Hf at 3.16 Å and 6 Zr (4 at 3.28 and 2 at 3.33 Å)", "Zr": "1 Ge at 3.00 Å, 4 Sb at 3.02 Å and 6 Hf (4 at 3.28 and 2 at 3.33 Å)", "Ge": "6 Hf at 2.68 Å and 3 Zr at 3.00 Å", "Sb": "3 Hf at 2.90 Å and 6 Zr at 3.02 Å"}, "shortest_distances_of_other_pairs_Å": {"Zr–Zr": 3.94, "Ge–Ge": 3.94, "Sb–Sb": 3.94}, "lowest_mixture_of_other_formulas": [{"formula": "Zr10GeSb6", "space_group": "P-31m", "share_of_atoms": 0.283, "formation_energy_eV_per_atom": -0.876, "structure_is_by_analogy": true}, {"formula": "Hf3Sb", "space_group": "I-4", "share_of_atoms": 0.267, "formation_energy_eV_per_atom": -0.439, "structure_is_from": "the Materials Project"}, {"formula": "Zr6GeSb2", "space_group": "P-62m", "share_of_atoms": 0.25, "formation_energy_eV_per_atom": -0.798, "structure_is_by_analogy": true}, {"formula": "Hf2Ge", "space_group": "I4/mcm", "share_of_atoms": 0.2, "formation_energy_eV_per_atom": -0.718, "structure_is_from": "the Materials Project"}], "energy_above_that_mixture_meV_per_atom": -40}, "notes_on_the_results": {"notes": ["The formation energy is relative to hcp Hf, ω-Zr (lower in r²SCAN than its usual form), diamond Ge and rhombohedral Sb.", "The relaxed crystal is itself among the listed phases, one from OQMD.", "No lower state came from starting with parallel spins.", "It has no gap, as the valence and conduction bands overlap, by at least 0.64 eV.", "With spin–orbit coupling it has no gap, as the valence and conduction bands overlap by at least 0.57 eV. Without it there is none, as they overlap by at least 0.64 eV. The two overlaps come from different k-points, so a change in them needn't all be the coupling's."]}, "run_times": {"relaxation_and_ground_state": ["The learned potential PET-MAD, first guess at the structure, which DFT may not use (9 atoms): 17 s on 4 vCPUs (AMD EPYC).", "r²SCAN single point, 5 runs (9 atoms): from 13 s (225 k-points, light settings) to 26 s (637 k-points) on 4 vCPUs (AMD EPYC), summing to 1.7 min.", "r²SCAN relaxation (9 atoms, 250 k-points, 6 steps): 36 s on 4 vCPUs (AMD EPYC).", "r²SCAN single point with band energies, 2 runs (9 atoms, 270 k-points): 15 s (bands at 128 k-points) and 36 s (bands at 346 k-points) on 16 vCPUs (AMD EPYC).", "r²SCAN single point with band energies, 2 runs (9 atoms, 270 k-points): 26 s (bands at 20 k-points) and 27 s (bands at 17 k-points) on 4 vCPUs (AMD EPYC).", "r²SCAN single point with density of states (9 atoms, 128 k-points, 1,024-point k-mesh for the density of states): 28 s on 4 vCPUs (AMD EPYC).", "r²SCAN+SOC single point with density of states (9 atoms, 128 k-points, 1,024-point k-mesh for the density of states): 34 s on 16 vCPUs (AMD EPYC).", "r²SCAN+SOC single point with band energies (9 atoms, 128 k-points, bands at 12 k-points): 16 s on 16 vCPUs (AMD EPYC).", "Together these used 43 vCPU-minutes."]}}